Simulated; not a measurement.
{"formula": "Bi5Ga3Cl12", "space_group": "R-3c", "property": "band gap", "method": {"name": "HSE06, without phonons or spin–orbit coupling, but for the values that name the coupling", "program": "dft", "known_error": "In our tests on 56 compounds of Tl, Pb or Bi, HSE06 without spin–orbit coupling missed the measured gap by 0.5 eV on average, and was usually too wide."}, "notes": ["The change that spin–orbit coupling makes to the gap is from HSE06 made self-consistent with it.", "HSE06's band edges weren't searched for again with the coupling, so its gap with that may really be narrower.", "In our tests on 16 gaps under 4 eV, HSE06 with the coupling was 0.2 eV narrower than measured on average, and it can be 1 eV narrower in an ionic crystal.", "Coordinates of k are in the reciprocal axes of the conventional cell.", "The remaining notes are on the crystal's structure and ground state.", "A measured crystal that otherwise matches it is reported with a distortion to a lower symmetry, which the calculated one lacks."], "caution": "The crystal's structure or ground state is in some doubt; see the notes after the results.", "values": {"band_gap_eV": 2.4, "gap_type": "indirect", "valence_top_at": "Γ", "conduction_bottom_at": "zone-boundary point k = (0, 0.5, 1)", "least_direct_gap_eV": 2.46, "least_direct_gap_at": "zone-boundary point k = (0, 0.5, 1)", "band_gap_with_spin_orbit_eV": 1.99, "gap_type_with_spin_orbit": "direct, or nearly so", "least_direct_gap_with_spin_orbit_eV": 1.99}, "structure": {"cell": {"a": 11.753, "c": 29.934}, "sites": [["Bi", "12c", 0, 0, 0.1714], ["Bi", "18e", 0.1606, 0, 0.25], ["Ga", "18e", 0.5256, 0, 0.25], ["Cl", "36f", 0.0046, 0.4226, 0.1902], ["Cl", "36f", 0.0558, 0.2169, 0.4095]], "relaxed_in": "r²SCAN+rVV10", "starting_structure": "a calculated one from the Materials Project"}, "ground_state": {"method": "r²SCAN+rVV10", "program": "dft", "energy_above_hull_meV_per_atom": 0, "band_gap_eV": 2.02, "band_gap_with_spin_orbit_eV": 1.65, "magnetic_order": "none"}, "notes_on_the_results": {"notes": ["The remaining notes are on the crystal's structure and ground state.", "The ground state's band edges weren't searched for again with spin–orbit coupling, so its gap with that may be too wide."]}, "run_times": {"this_property": ["HSE06 single point with band energies (40 atoms, 9 k-points, bands at 4 k-points): 2.2 min on 32 vCPUs (Intel Xeon).", "HSE06 single point (40 atoms, 4 k-points): 29 s on 32 vCPUs (Intel Xeon).", "HSE06+SOC single point (40 atoms, 4 k-points): 2.4 min on 32 vCPUs (Intel Xeon).", "Together these used 2.7 vCPU-hours."]}}